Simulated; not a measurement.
{"fragment": "SiH3OCH3", "formula": "SiCH6O", "face": "HfSi(210)", "about": "Part of a network of reactions for the thermal atomic layer deposition of HfSi on itself. The slab was cut from the crystal at rev-vdW-DF2's lattice (a = 6.878, b = 3.778, c = 5.234 Å), and is 6.0 Å thick, with its lowest 42% of atoms held and Si outermost. In rev-vdW-DF2 it had the lowest surface energy of 39 endings of 9 low-index faces that aren't polar, each in its smallest cell, at chemical potentials midway between those of the film's equilibria with its two neighbouring solids. In rev-vdW-DF2's tests of this slab with Cl, CO and an adatom, a finer k-mesh than the energies' moved an energy of adsorption by up to 0.004 eV (0.2%), a wider cell (where the site was the same) by 0.009 eV (0.5%), and more held layers by 0.07 eV (4.1%), where the percentages are of those energies' mean size.", "method": "Plane-wave PAW DFT. rev-vdW-DF2 made the structures and vibrations, from starts that learned potentials proposed, and r²SCAN+rVV10, optB88-vdW and RPBE are single points on those structures. optB88-vdW is close kin to rev-vdW-DF2, so their agreement shows little, and RPBE has no dispersion, so it binds large fragments too weakly. A star marks what is adsorbed. Each fragment is alone in its cell on a clean face, where a film that grows is crowded and rough. Energies are electronic, with no zero-point energy unless they say so. The slab is Hf24Si24, with its lowest 20 atoms held, in a cell of 1.07 nm² by 22.5 Å, with a dipole correction. Its k-mesh is 2×2 shifted for structures and 3×3 for energies, which are extrapolated from a Gaussian smearing of 0.2 eV. Each energy had a search for lower electronic states. rev-vdW-DF2's also tested for a magnet, and the other methods have spin only where it found one. Free molecules and solids were relaxed in rev-vdW-DF2 too, in cells and meshes of their own, and each method has one cutoff for them and the slab. Atoms count as bonded within 1.22 times the sum of their covalent radii plus 0.1 Å, and hollows of different stacking aren't told apart. Wavenumbers are with the slab held still, so by the reduced mass the stretch of a bond to one of its atoms is too low, by up to about half where that atom is much the lighter.", "search": "The learned potential PET-MAD relaxed 112 starts, which were made by bringing the free molecule down onto the face, and as that could put its centre on the slab, 48 more that were docked. It then tried 64 changes to the lowest. Another learned potential relaxed 144 more starts. DFT relaxed 5 of the proposed structures.", "known_errors": ["Against 9 binding energies of H, O and small molecules on Ru, Rh and Ir, derived from measurements, the mean absolute error was 0.33 eV (29% of the mean size) in rev-vdW-DF2, 0.49 (43%) in r²SCAN+rVV10, 0.33 (29%) in optB88-vdW and 0.29 (25%) in RPBE. In rev-vdW-DF2, all of them were too strong. RPBE's error is mostly that of NH₃ and two alkanes, which it binds too weakly or not at all. In rev-vdW-DF2, 7 differences between them of over 0.2 eV (0.61 on average) were 25% off, and 100% had the right sign. So rev-vdW-DF2 missed our pass mark (0.2 eV and 25%, with differences under 50% off and 85% right in sign). Trends between faces are barely tested. No measured case had a halogen, a precursor or a large ligand, or was on Mo or a compound.", "A random 75 early fragments were searched again, about three times as hard and from another seed. In rev-vdW-DF2 that found a state over 0.1 eV lower (3% of a mean formation energy) in 6 of them, by at most 0.8 eV. The larger ones among them had had about 50 to 65 starts on PET-MAD, where later ones have 112."], "adsorption_energy_eV": {"reaction": "SiH3OCH3(g) → SiH3OCH3*", "rev-vdW-DF2": -1.67, "r²SCAN+rVV10": -1.79, "optB88-vdW": -1.64, "RPBE": -0.74, "range": "1.05 eV, 72% of their mean size (0.15 eV without RPBE)", "signs": "agree"}, "formation_energy_eV": {"reaction": "CH4(g) + H2O(g) + SiH4(g) → SiH3OCH3* + 2 H2(g)", "rev-vdW-DF2": -1.19, "r²SCAN+rVV10": -1.23, "optB88-vdW": -1.23, "RPBE": 0.04, "range": "1.27 eV, 138% of their mean size (0.04 eV without RPBE)", "signs": "differ, but only by RPBE's"}, "desorption": {"about": "Whole, by detailed balance with an ideal gas, assuming that every collision sticks with no barrier, on 15 sites a nm². It may react sooner. The adsorbate's atoms vibrate harmonically on a rigid slab, with imaginary modes and those under 50 cm⁻¹ raised to that, which understates the entropy of what is loosely bound.", "°C": [200, 300, 400], "rev-vdW-DF2_zero_point_change_on_adsorbing_eV": 0.02, "free_energy_of_adsorption_at_10_Pa_eV": {"rev-vdW-DF2": [-0.35, -0.08, 0.19], "r²SCAN+rVV10": [-0.46, -0.19, 0.08], "optB88-vdW": [-0.31, -0.04, 0.23], "RPBE": [0.59, 0.86, 1.13]}, "log10_rate_constant_per_s": {"rev-vdW-DF2": [0.3, 3.3, 5.4], "r²SCAN+rVV10": [-0.9, 2.3, 4.5], "optB88-vdW": [0.7, 3.6, 5.6], "RPBE": [10.3, 11.5, 12.4], "range": [11.2, 9.2, 7.9], "range_without_RPBE": [1.6, 1.3, 1.1]}}, "in_rev-vdW-DF2": {"bonded": "O to 1 Hf; Si to 2 Hf; H to 1 Hf", "bonds_to_the_slab_Å": {"O5–Hf(s)": [2.12], "Si6–Hf(s)": [2.78, 2.95], "H8–Hf(s)": [1.96]}, "own_bonds_Å": {"C1–H2": 1.1, "C1–H3": 1.1, "C1–H4": 1.1, "C1–O5": 1.44, "O5–Si6": 1.81, "Si6–H7": 1.5, "Si6–H8": 1.66, "Si6–H9": 1.5}, "bader_charge_e": -0.65, "bader_charges_e": {"C1": 0.47, "H2": 0.04, "H3": 0.03, "H4": 0.03, "O5": -1.34, "Si6": 2.08, "H7": -0.66, "H8": -0.62, "H9": -0.66}, "work_function_eV": {"clean": 4.4, "with_it": 4.08}, "d_band_centre_of_the_bonded_atoms_when_clean_eV": 1.42, "largest_move_of_a_slab_atom_Å": 0.16, "wavenumbers_cm-1": "34 85 95 118 197 200 230 385 433 485 555 822 873 892 1003 1132 1148 1236 1415 1430 1439 1477 2066 2108 2931 3007 3026", "poses_and_their_eV_above_it_on_the_structures_mesh": [["O to 1 Hf; Si to 2 Hf; H to 1 Hf", 0.0], ["O to 1 Hf; Si to 2 Hf and 1 Si; H to 1 Hf", 0.03], ["Si to 2 Hf; H to 1 Hf (×2)", 0.18]], "structure_Å": "C1 0.00 0.00 2.99; H2 -0.96 0.49 2.79; H3 -0.17 -1.07 3.20; H4 0.51 0.48 3.83; O5 0.82 0.13 1.81; Si6 2.51 -0.52 1.76; H7 3.14 0.43 2.73; H8 3.95 -1.06 1.13; H9 2.18 -1.80 2.48; Hf(s) 0.58 0.38 -0.28; Hf(s) 3.55 -0.96 -0.78"}, "run_times": ["a search for a fragment's poses with the learned potential PET-MAD (57 atoms): 627 s on 16 vCPUs (AMD EPYC).", "relaxations with a learned potential, and not DFT (57 atoms): 31 s on one shared H100.", "rev-vdW-DF2 relaxation of a slab, 6 runs (48 to 57 atoms): 69 to 489 s each on 16 vCPUs (Intel Xeon).", "rev-vdW-DF2 single point on a slab, with a search for lower electronic states, 4 runs (48 to 57 atoms): 25 to 385 s each on 16 vCPUs (AMD EPYC, Intel Xeon).", "r²SCAN+rVV10 single point on a slab, with a search for lower electronic states, 2 runs (48 to 57 atoms): 90 to 122 s each on 16 vCPUs (AMD EPYC).", "optB88-vdW single point on a slab, with a search for lower electronic states, 2 runs (48 to 57 atoms): 50 to 134 s each on 16 vCPUs (AMD EPYC, Intel Xeon).", "RPBE single point on a slab, with a search for lower electronic states, 2 runs (48 to 57 atoms): 24 to 54 s each on 16 vCPUs (AMD EPYC, Intel Xeon).", "rev-vdW-DF2 force constants of an adsorbate by finite differences in the DFT code, 2 runs (57 atoms): 246 to 497 s each on 16 vCPUs (AMD EPYC, Intel Xeon)."]}